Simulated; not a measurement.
{"material": "A free film of brookite (Pbca) TiO2 with (100) faces, 6 layers of cations thick, at its crystal's own lattice, with 3 × (HF taken up) on each face of the cell", "series": ["A free film of brookite (Pbca) TiO2 with (100) faces, 6 layers of cations thick, at its crystal's own lattice, with both faces ended alike. What changes is the ending.", "A free film of brookite (Pbca) TiO2 with (100) faces, 6 layers of cations thick, at its crystal's own lattice, with n × (HF taken up) on each face of the cell. What changes is the number n."], "method": "Plane-wave PAW DFT in VASP 6.6.1, with static nuclei and a 600 eV cutoff, on a neutral periodic film of Ti12O24F6H6 with 14 Å of vacuum and a dipole correction. It was cut from the crystal's r²SCAN+rVV10 structure (indexed on a cell of 9.167, 5.441 and 5.123 Å at 90.0°, 90.0° and 90.0°), with a face of 5.123 × 5.441 Å at 90.0°. Energies are on a 2×2 k-mesh that is shifted off Γ. Levels are on a 2×2 one with Γ, which can miss a band's edge, and so are HSE06's energies, as differences from r²SCAN+rVV10's. One-shot HSE06 is HSE06's energy and levels on r²SCAN+rVV10's orbitals, without self-consistency. There is no vibrational energy, substrate or electrode. The learned potential PET-MAD, with an electrostatic term of ours, relaxed 1228 arrangements of a face on 3 cuts of the crystal, with the inside held, and then 78 whole films. With its steps, r²SCAN+rVV10 relaxed 6 structures, and this is the lowest that keeps the phase. The others ended +0.03, +0.34, +0.50, +0.50 and +0.56 eV from it. No larger cell was searched, and no other phase unless the film fell into it. Every atom was free, with no symmetry. The other functionals' values are single points on that structure and on its crystal's. By our own marks, a film keeps its phase if at most a twentieth of its middle layers' bonds break, as few are new, and as vectors they lie within 0.35 Å of the crystal's on average. A bond that moves by over 1.2 Å counts as broken.", "known_errors": ["We have no measured energy for this sort of ending.", "The crystals' ionisation energies in HSE06, one-shot or self-consistent, against 9 from photoemission on oxides and GaN: 7% off on average (our mark is 10%), and 3 are too large in size; the changes between them are 71% off (mark 50%), and 24 of 27 go the right way. This missed our marks.", "A search with twice the effort, from another seed, found a lower form, by over 0.02 J/m², in 3 of 34 films with an ending or moved ions that keep their phase. The largest gain was 0.09 J/m², or 8% of their mean surface energy.", "The records give the forms so found, but a film with no such start may have missed as much.", "With hydrogen on the faces, the levels depend on which of several nearly tied arrangements is lowest. In 33 of our first 94 watered films with several forms, those within 0.1 eV of each other differed by over 0.5 eV in the vacuum's step, and by up to 1.9 eV, or 30% of an ionisation energy.", "In PBEsol, Quantum ESPRESSO's energies for each area differ from VASP's by 1.1% on average, in 82 of our bare films.", "On average over the 83 of our bare TiO2 films that had both, one-shot HSE06 differs from self-consistent HSE06 by 1.2% in the energy for each area, -0.04 eV (-0.4%) in the ionisation energy and +0.40 eV (+10.1%) in the gap.", "All these functionals put the anatase, brookite and α-PbO₂-type crystals under rutile, but calorimetry has the first two 27 and 7 meV per cation over it (Ranade et al., 2002), so comparisons of TiO2's phases are biased against rutile."], "doubts": ["It was cut through a plane of cations, which left at least one face grooved or stepped, with its outer plane only partly filled. Its layers here are equal groups of cations in order of their heights as cut, and one may span two planes."], "thickness_at_the_crystal's_density_nm": 1.38, "r²SCAN+rVV10_phase": "Of the 42 bonds that its middle has as cut, it has broken 0, and it has made 0 new. As vectors they lie 0.05 Å from the crystal's. The coordination there is 5.8. So it keeps its phase.", "energies": {"about": "The film's energy over that of its crystal and the gases, for the area of its two faces, so it's their mean. The cell takes up 6 HF, as free molecules at 0 K.", "surface_energy_J_per_m2": {"r²SCAN+rVV10": -1.253, "r²SCAN": -1.306, "PBEsol": -1.205, "LDA": -1.496, "one-shot HSE06": -1.159, "HSE06": -1.165}, "the_compound's_usual_phase": "rutile (P4₂/mnm)", "the_film's_energy_over_that_phase's_crystal_and_the_gases_meV_per_cation": {"r²SCAN+rVV10": -379.0, "r²SCAN": -407.5, "PBEsol": -391.2, "LDA": -465.6, "one-shot HSE06": -378.6, "HSE06": -379.5}, "its_own_crystal's_part_of_that_meV_per_cation": {"r²SCAN+rVV10": -15.8, "r²SCAN": -28.7, "PBEsol": -41.9, "LDA": -31.7, "one-shot HSE06": -42.7, "HSE06": -41.7}, "coverage": "10.76 × (HF taken up) per nm²", "energy_of_the_change_from_the_bare_film_eV": {"for": "each (HF taken up)", "r²SCAN+rVV10": -1.522, "r²SCAN": -1.426, "PBEsol": -1.284, "LDA": -1.569, "one-shot HSE06": -1.237, "HSE06": -1.246, "methods_agree_on_the_sign": "yes"}}, "r²SCAN+rVV10_stress": {"about": "The film's stress beyond its crystal's, as the mean of its two faces. It's positive where a face would shrink, and x is along the cell's first axis.", "surface_stress_N_per_m": {"xx": -0.15, "yy": 0.4, "xy": -0.19}}, "levels_eV": {"the_top's_vacuum_over_the_bottom's": {"r²SCAN+rVV10": 0.3, "r²SCAN": 0.3, "PBEsol": 0.3, "LDA": 0.3, "HSE06": 0.32}, "about_the_edges": "Against the vacuum beside each face. The film's own edges are its last filled and first empty levels, wherever in the film they lie. The crystal's edges are those of the bulk, placed by the mean potential at the middle layers' cations, so they leave out surface states and confinement.", "the_film's_own_edges": {"r²SCAN+rVV10": {"top": {"ionisation_energy": 8.36, "electron_affinity": 5.56}, "bottom": {"ionisation_energy": 8.07, "electron_affinity": 5.27}, "gap": 2.8}, "one-shot HSE06": {"top": {"ionisation_energy": 9.06, "electron_affinity": 4.71}, "bottom": {"ionisation_energy": 8.77, "electron_affinity": 4.41}, "gap": 4.35}, "HSE06": {"top": {"ionisation_energy": 9.18, "electron_affinity": 5.22}, "bottom": {"ionisation_energy": 8.87, "electron_affinity": 4.91}, "gap": 3.96}}, "the_crystal's_edges": {"r²SCAN+rVV10": {"top": {"ionisation_energy": 8.33, "electron_affinity": 5.61}, "bottom": {"ionisation_energy": 8.03, "electron_affinity": 5.31}, "gap": 2.72}, "one-shot HSE06": {"top": {"ionisation_energy": 9.03, "electron_affinity": 4.79}, "bottom": {"ionisation_energy": 8.74, "electron_affinity": 4.49}, "gap": 4.25}, "HSE06": {"top": {"ionisation_energy": 9.15, "electron_affinity": 5.29}, "bottom": {"ionisation_energy": 8.84, "electron_affinity": 4.97}, "gap": 3.86}}, "change_in_the_crystal's_ionisation_energy_from_the_bare_film_as_the_faces'_mean": {"r²SCAN+rVV10": 0.17, "one-shot HSE06": 0.17, "HSE06": 0.22, "methods_agree_on_the_sign": "yes"}}, "r²SCAN+rVV10_structure": {"about": "Coordinations are Hoppe's effective ones, with their weighted bond lengths. An anion's charge is Bader's, with its hydrogens'. A face's anions are those down to 1.2 Å under its outer layer of cations.", "space_group_within_0.05_A": "P1", "its_cut_leaves_two_like_faces": false, "the_crystal": {"coordination": 5.8, "bond_A": 1.943, "bader_charge_e": 2.35, "anions": ["16 O on 3 cations at 1.96 Å, -1.18 e"]}, "layers_of_cations_from_the_top": {"coordination": [5.3, 5.8, 5.8, 5.7, 5.6, 5.5], "bond_A": [1.906, 1.935, 1.944, 1.942, 1.933, 1.906], "bader_charge_e": [2.4, 2.35, 2.35, 2.34, 2.35, 2.41]}, "each_face's_anions_and_any_foreign_ones_inside": {"top": ["2 F on 1 cation at 1.81 Å, -0.66 e", "1 F on 2 cations at 1.99 Å, -0.73 e", "1 O on 2 cations at 1.82 Å, -1.08 e", "1 O on 3 cations at 1.96 Å, -1.16 e", "1 OH on 2 cations at 1.97 Å, -0.57 e", "1 OH2 on 1 cation at 2.13 Å, +0.08 e"], "bottom": ["2 F on 1 cation at 1.81 Å, -0.66 e", "1 F on 2 cations at 2.04 Å, -0.75 e", "1 O on 2 cations at 1.83 Å, -1.08 e", "1 O on 3 cations at 1.96 Å, -1.18 e", "1 OH on 2 cations at 1.99 Å, -0.59 e", "1 OH2 on 1 cation at 2.12 Å, +0.09 e"]}, "cell_A": [[5.123, 0.0, 0.0], [0.0, 5.441, 0.0], [0.0, 0.0, 30.4]], "fractional_positions": {"O": "0.9165 0.3715 0.7693; 0.8063 0.6384 0.6927; 0.3076 0.8344 0.6926; 0.1699 0.3454 0.6871; 0.0322 0.1054 0.6214; 0.5325 0.3887 0.6214; 0.5325 0.8908 0.6098; 0.0308 0.6097 0.6085; 0.1805 0.8529 0.5428; 0.6803 0.6519 0.5427; 0.8125 0.1525 0.5371; 0.3135 0.3533 0.5370; 0.4612 0.1143 0.4705; 0.9601 0.3924 0.4704; 0.9583 0.8924 0.4588; 0.4621 0.6134 0.4587; 0.3130 0.8529 0.3929; 0.8111 0.6518 0.3916; 0.6794 0.1502 0.3859; 0.1794 0.3543 0.3857; 0.0283 0.1108 0.3205; 0.5422 0.3786 0.3173; 0.4935 0.8738 0.3071; 0.1774 0.8324 0.2352", "H": "0.7286 0.4010 0.7687; 0.9444 0.1950 0.7663; 0.6440 0.7296 0.6974; 0.9303 0.9691 0.3104; 0.1843 0.0109 0.2387; 0.9975 0.7799 0.2307", "F": "0.9950 0.8632 0.7640; 0.4146 0.5219 0.7610; 0.6784 0.1515 0.6865; 0.0495 0.5950 0.3100; 0.2437 0.3470 0.2432; 0.6838 0.6226 0.2387", "Ti": "0.1329 0.6232 0.7298; 0.3460 0.0931 0.6560; 0.8649 0.3977 0.6480; 0.3626 0.5982 0.5788; 0.8500 0.9047 0.5786; 0.1340 0.0966 0.5016; 0.6360 0.4050 0.5006; 0.6318 0.9040 0.4291; 0.1367 0.5968 0.4270; 0.8555 0.3959 0.3526; 0.3702 0.0808 0.3474; 0.4065 0.5922 0.2743"}}, "notes_on_the_results": {"doubts": ["It lies on another cut of the crystal than the one that breaks the fewest bonds, on which it ended higher or left its phase. Like films may lie on either cut, and a difference between them can be mainly due to that.", "The bare film that its change counts from lies on another cut of the crystal, so that change includes rearranging the film from one cut to the other."]}, "run_times": ["a crystal's r²SCAN+rVV10 relaxation in VASP, with steps from PET-MAD (24 atoms): 976 s on 16 vCPUs (Intel Xeon).", "a search of the faces with the learned potential PET-MAD, 7 runs (36 to 48 atoms): 219 to 489 s each on 16 vCPUs (AMD EPYC, Intel Xeon).", "a film's r²SCAN+rVV10 relaxation in VASP, with steps from PET-MAD, 9 runs (36 to 48 atoms): 417 to 2,293 s each on 16 vCPUs (AMD EPYC, Intel Xeon).", "relaxations with the learned potential PET-MAD, 3 runs (36 to 48 atoms): 23 to 31 s each on 8 vCPUs (AMD EPYC).", "a film's single points in VASP, in r²SCAN+rVV10, r²SCAN, PBEsol and the LDA, with Bader's charges by critic2, 2 runs (36 to 48 atoms): 564 to 1,306 s each on 16 vCPUs (AMD EPYC, Intel Xeon).", "a film's one-shot HSE06 single point in VASP, after one in r²SCAN+rVV10, 2 runs (36 to 48 atoms): 364 to 608 s each on 16 vCPUs (AMD EPYC, Intel Xeon).", "a film's HSE06 single point in VASP, after one in r²SCAN+rVV10, 2 runs (36 to 48 atoms): 2,184 to 6,994 s each on 32 vCPUs (AMD EPYC).", "a crystal's single points in VASP, in r²SCAN+rVV10, r²SCAN, PBEsol and the LDA, with Bader's charges by critic2, 2 runs (6 to 24 atoms): 170 to 459 s each on 8 vCPUs (AMD EPYC).", "a crystal's one-shot HSE06 single point in VASP, after one in r²SCAN+rVV10, 2 runs (24 atoms): 167 to 318 s each on 16 vCPUs (AMD EPYC).", "a crystal's HSE06 single point in VASP, after one in r²SCAN+rVV10, 3 runs (6 to 24 atoms): 2,179 to 6,388 s each on 32 vCPUs (AMD EPYC).", "a crystal's single points in VASP, in r²SCAN+rVV10, r²SCAN, PBEsol and the LDA, with Bader's charges by critic2 (24 atoms): 640 s on 16 vCPUs (AMD EPYC).", "a crystal's r²SCAN+rVV10 relaxation in VASP, with steps from PET-MAD (6 atoms): 218 s on 8 vCPUs (AMD EPYC).", "a crystal's one-shot HSE06 single point in VASP, after one in r²SCAN+rVV10 (6 atoms): 351 s on 8 vCPUs (AMD EPYC).", "a molecule's r²SCAN+rVV10 relaxation in VASP, and its single points in the other functionals (2 atoms): 496 s on 16 vCPUs (AMD EPYC)."]}